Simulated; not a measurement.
{"formula": "Cr2ZrO8", "space_group": "P-3m1", "property": "band gap under pressure", "method": {"name": "r²SCAN+rVV10, from cells of slightly less and more volume with the shape and atoms relaxed, at 0 K", "program": "dft", "known_error": "In our tests of r²SCAN on nine mostly stiff crystals without moments, the gap's dE/d ln V was on average 1.0 eV from the measured one and its dE/dP 7 meV per GPa, though a soft crystal's error per GPa can be many times that."}, "notes": ["Its molecules, chains or layers are only weakly bound to one another, so the modulus, and any slope per GPa, is rough.", "The remaining notes are on the crystal's structure and ground state.", "The gap in r²SCAN+rVV10 is typically 20 to 30% too narrow, by our tests."], "caution": "Some of these results are doubtful; see the notes after them.", "structure": {"cell": {"a": 5.708, "c": 5.334}, "sites": [["Cr", "2d", "1/3", "2/3", 0.3172], ["Zr", "1a", 0, 0, 0], ["O", "2d", "1/3", "2/3", 0.6112], ["O", "6i", 0.1739, 0.8261, 0.2183]], "relaxed_in": "r²SCAN+rVV10", "starting_structure": "a guess, made by putting other elements into another crystal's structure, and relaxing or resizing it with learned potentials"}, "values": {"gap_slope_with_pressure_meV_per_GPa": -62.0, "gap_slope_with_log_volume_eV": 0.84, "least_direct_gap_slope_with_log_volume_eV": -0.28, "hydrostatic_bulk_modulus_GPa": 13.5}, "ground_state": {"method": "r²SCAN+rVV10", "program": "dft", "energy_above_hull_meV_per_atom": 0, "band_gap_eV": 2.29, "magnetic_order": "none"}, "notes_on_the_results": {"notes": ["With 2% less and more volume (steps of 0.02 in ln V), and the shape and atoms relaxed, the pressure changes by +0.30 and −0.24 GPa, which is a bulk modulus of 13.5 GPa. Each 1% of volume changes a by −0.06% and c by 1.12%.", "The r²SCAN+rVV10 gap changes by −15 meV when squeezed and by +19 meV when stretched, so dE/d ln V is 0.84 eV and dE/dP is −62.0 meV per GPa.", "The least direct gap changes by +7 meV when squeezed and by −4 meV when stretched, so its dE/d ln V is −0.28 eV and its dE/dP is 20.9 meV per GPa.", "Its elastic constants didn't settle whether the structure is mechanically stable, and these results are for it with its symmetry kept.", "A slope of under 1 eV in the volume is within the method's error, so even its sign is unsure."]}, "run_times": {"this_property": ["r²SCAN+rVV10 relaxation in a fixed cell, 5 runs (11 atoms, 336 k-points): from 7 s (1 step) to 11 s (5 steps) on 16 vCPUs (AMD EPYC), summing to 46 s.", "r²SCAN+rVV10 single point with band energies, 3 runs (11 atoms, 80 k-points, bands at 53 k-points): 9 to 10 s each on 4 vCPUs (AMD EPYC), summing to 29 s.", "Together these used 14 vCPU-minutes."]}}